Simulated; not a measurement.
{"formula": "Rb2CdNiF6", "space_group": "Fm-3m", "property": "Bader charges", "method": {"name": "r²SCAN+U (U = 2.4 eV on Ni), with Bader's analysis of the density", "program": "our DFT code", "known_error": "In our tests on over 100 crystals, our DFT code's and VASP's mean charges of an element differed by 0.01 e in the median, and by about 0.3 e at most, in perchlorates, where our DFT code's match a calculation with all the electrons."}, "notes": ["A Bader charge is not an oxidation state: in a salt it's usually smaller, and in an alloy it also counts how the atoms share the space.", "Our own script averages the atoms' charges, and gives any maximum of the density on a bond between two like atoms of a non-metal or metalloid to those atoms.", "The remaining notes are on the crystal's structure and ground state.", "In our tests on five chlorides and bromides, the gap in r²SCAN with a U was up to 1.5 eV too narrow. We have tested no fluoride, whose gap may be several eV too narrow.", "r²SCAN+U can choose the wrong magnetic order, or give one to a crystal that really has none."], "caution": "The crystal's structure or ground state is in some doubt; see the notes after the results.", "values": {"mean_charges_e": {"Rb": 0.91, "Cd": 1.5, "Ni": 1.5, "F": -0.8}, "mean_basin_volumes_Å3": {"Rb": 23.2, "Cd": 13.6, "Ni": 8.7, "F": 13.9}}, "structure": {"cell": {"a": 8.472}, "sites": [["Rb", "8c", 0.25, 0.25, 0.25], ["Cd", "4a", 0, 0, 0], ["Ni", "4b", 0.5, 0.5, 0.5], ["F", "24e", 0.2619, 0, 0]], "relaxed_in": "r²SCAN+U (U = 2.4 eV on Ni)", "starting_structure": "a calculated one from the Alexandria database"}, "ground_state": {"method": "r²SCAN+U", "program": "our DFT code", "energy_above_hull_meV_per_atom": 0, "magnetic_order": "antiferromagnetic"}, "notes_on_the_results": {"notes": ["The remaining notes are on the crystal's structure and ground state.", "In rougher runs, whose k-points may differ, another magnetic order lies only 1.0 meV per Ni above the one that is given, and has a gap in r²SCAN+U that is about 0.3 eV wider."]}, "run_times": {"this_property": ["Our DFT code, r²SCAN+U single point with Bader charges (20 atoms, 216 k-points, spin-polarised): 20 s on 16 vCPUs (AMD EPYC)."]}}